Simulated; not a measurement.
{"formula": "NiRh6Ir5", "space_group": "Cmmm", "property": "electric field gradients and quadrupole couplings", "method": {"name": "r²SCAN", "program": "dft", "known_error": "In our tests on 74 crystals, 83 quadrupole couplings of various elements lay typically 10% from the measured ones, and within 25% four times in five, though small ones can be far off."}, "notes": ["Spin–orbit coupling is left out, which can move the gradients at and beside Ir. In our tests it moved some heavy elements' by next to nothing, and Bi's in Bi₂Se₃ by over half."], "caution": "Some of these results are doubtful; see the notes after them.", "values": {"sites": null}, "structure": {"cell": {"a": 3.795, "b": 11.385, "c": 7.603}, "sites": [["Ni", "2a", 0, 0, 0], ["Rh", "4l", 0, 0.5, 0.2502], ["Rh", "8n", 0, 0.1653, 0.248], ["Ir", "2d", 0, 0, 0.5], ["Ir", "4i", 0, 0.3326, 0], ["Ir", "4j", 0, 0.3317, 0.5]], "relaxed_in": "r²SCAN", "starting_structure": "a calculated one from the Alexandria database"}, "ground_state": {"method": "r²SCAN", "program": "dft", "energy_above_hull_meV_per_atom": 23, "magnetic_order": "none", "kind_of_order_is_decided_in_this_method": false}, "notes_on_the_results": {"notes": ["The gradients are for atoms at rest. Vzz is the tensor's principal value of largest size, in 10²¹ V/m², and η its asymmetry. C_Q is the size of eQVzz/h, for ¹⁹¹Ir, which has spin 3/2 and Q = +816 mb (Stone, IAEA, INDC(NDS)-0833, 2021). A site's number counts its element's sites in the structure's order. None is given as a value, since a gradient at Ir didn't settle.", "The gradient at Ir1 didn't settle, since its Vzz of about +1.34 changes by 0.37 on a coarser mesh of k-points.", "At Ir2, Vzz = +2.07 along a and η = 0.96, so ¹⁹¹Ir has C_Q = 40.8 MHz and its NQR line at 23.3 MHz. A coarser mesh of k-points changes it by 7%.", "At Ir3, Vzz = +3.37 along c and η = 0.18, so ¹⁹¹Ir has C_Q = 66.6 MHz and its NQR line at 33.5 MHz. A coarser mesh of k-points changes it by 6%.", "By Löwdin's projections, Ir2's d orbitals hold 7.85 electrons, and dxy + dx²−y² − (dxz + dyz)/2 − dz² is +0.03, with z along the axis of Vzz; Ir3's d orbitals hold 7.84 electrons, and dxy + dx²−y² − (dxz + dyz)/2 − dz² is −0.03, with z along the axis of Vzz. These counts move charge from anions to cations, so they compare only between sites with like neighbours, and to about 0.03 electron. A positive imbalance makes Vzz more positive, but uneven p orbitals, which aren't counted, often outweigh it.", "Vzz at other sites: Ni −1.47, Rh1 −1.38, Rh2 +0.59.", "At another element's site that isn't called unsure, a coarser mesh of k-points may change the gradient by up to a quarter, or by 0.04 × 10²¹ V/m² where it is small.", "The remaining notes are on the crystal's structure and ground state.", "The magnetic order is undecided, since the lowest states are too close to rank with confidence."]}, "run_times": {"this_property": ["r²SCAN single point with electric field gradients (12 atoms, 1,152 k-points, 800 eV cutoff): 85 s on 16 vCPUs (AMD EPYC).", "r²SCAN single point with electric field gradients (12 atoms, 540 k-points, 800 eV cutoff): 5.3 min on 4 vCPUs (Intel Xeon).", "r²SCAN single point (12 atoms, 540 k-points): 92 s on 4 vCPUs (Intel Xeon).", "Together these used 50 vCPU-minutes."]}}